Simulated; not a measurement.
{"formula": "TiV4Mn5", "space_group": "P4/mmm", "property": "relaxed structure and formation energy", "method": {"name": "r²SCAN", "program": "dft", "known_error": "On magnetic metals in our tests, it missed measured formation enthalpies by 0.08 eV per atom and volumes by 2% on average. Its competing phases and elements may have used any of our builds. Put on one zero, their energies agreed within 0.13 meV per atom in nine of ten, but about one magnetic run in fifty ended in another state."}, "notes": ["A learned potential took the relaxation's first steps, and DFT finished it. No distortion of lower symmetry was looked for, except any that an order of spins or orbitals brings, so the crystal may be unstable against one.", "The hull is built from a list of measured and predicted phases of these elements, in the same method. Most of those were relaxed by a learned potential and then loosely by DFT, which in a few left the potential's cell as it was.", "In our tests the cohesive energies of 22 transition metals missed by 0.4 eV per atom on average, and a compound carries its elements' errors in proportion.", "The states at the Fermi level are averaged over about 0.1 eV.", "A label such as V1 counts that element's sites, in the structure's order.", "The formation energy is relative to ω-Ti (lower in r²SCAN than its usual form), bcc V and antiferromagnetic δ-Mn (lower in r²SCAN than its usual form).", "Our list of phases has no other structure of this formula, so none was compared.", "r²SCAN can give a metal moments that are too large, or that the real one lacks, and can choose the wrong order.", "r²SCAN's large moments on V made several metals' volumes over 5% too large in our tests."], "structure": {"cell": {"a": 2.968, "c": 14.949}, "sites": [["Ti", "1a", 0, 0, 0], ["V", "2g", 0, 0, 0.2005], ["V", "2g", 0, 0, 0.4003], ["Mn", "1d", 0.5, 0.5, 0.5], ["Mn", "2h", 0.5, 0.5, 0.1066], ["Mn", "2h", 0.5, 0.5, 0.3021]], "relaxed_in": "r²SCAN", "before_relaxation": {"source": "a calculated one from the Open Quantum Materials Database", "space_group": "P4/mmm", "cell": {"a": 2.871, "c": 14.422}, "sites": [["Ti", "1a", 0, 0, 0], ["V", "2g", 0, 0, 0.2019], ["V", "2g", 0, 0, 0.4007], ["Mn", "1d", 0.5, 0.5, 0.5], ["Mn", "2h", 0.5, 0.5, 0.1072], ["Mn", "2h", 0.5, 0.5, 0.3034]]}}, "values": {"formation_energy_eV_per_atom": -0.21, "energy_above_hull_meV_per_atom": 0, "cohesive_energy_eV_per_atom": 4.16, "band_gap_eV": 0.0, "states_at_fermi_level_per_eV_per_atom": 0.47, "unenhanced_sommerfeld_coefficient_mJ_per_K2_per_mol_of_atoms": 1.1, "density_g_per_cm3": 6.64, "volume_Å3_per_atom": 13.17, "magnetic_order": "ferrimagnetic", "kind_of_order_is_decided_in_this_method": true, "net_moment_μB_per_formula_unit": 1.51, "dimensions_of_bonding": 3, "is_polar": false, "nearest_neighbours_Å": {"V–Mn": 2.53, "Ti–Mn": 2.63}, "neighbours": {"Ti": "8 Mn at 2.63 Å, 4 Ti at 2.97 Å and 2 V at 3.00 Å", "V1": "8 Mn (4 at 2.53 and 4 at 2.59 Å), 5 V (4 at 2.97 and 1 at 2.99 Å) and 1 Ti at 3.00 Å", "V2": "8 Mn (4 at 2.56 and 4 at 2.57 Å) and 6 V (4 at 2.97, 1 at 2.98 and 1 at 2.99 Å)", "Mn1": "8 V at 2.57 Å and 6 Mn (2 at 2.96 and 4 at 2.97 Å)", "Mn2": "4 V at 2.53 Å, 4 Ti at 2.63 Å and 5 Mn (1 at 2.92 and 4 at 2.97 Å)", "Mn3": "8 V (4 at 2.56 and 4 at 2.59 Å) and 6 Mn (1 at 2.92, 1 at 2.96 and 4 at 2.97 Å)"}, "lowest_mixture_of_other_formulas": [{"formula": "TiV2Mn3", "space_group": "P4/mmm", "share_of_atoms": 0.6, "formation_energy_eV_per_atom": -0.199, "structure_is_from": "OQMD"}, {"formula": "VMn", "space_group": "Pm-3m", "share_of_atoms": 0.4, "formation_energy_eV_per_atom": -0.224, "structure_is_from": "the Materials Project"}], "energy_above_that_mixture_meV_per_atom": -2}, "run_times": {"relaxation_and_ground_state": ["The learned potential PET-OMat, first guess at the structure, which DFT may not use (10 atoms): 13 s on 4 vCPUs (AMD EPYC).", "r²SCAN single point, 20 runs (10 atoms, spin-polarised): from 30 s (72 k-points) to 2.3 min (507 k-points, light settings) on 4 vCPUs (AMD EPYC), summing to 32 min.", "r²SCAN single point, 53 runs (spin-polarised, light settings): from 28 s (20 atoms, 196 k-points) to 4.7 min (10 atoms, 507 k-points) on 16 vCPUs, summing to 1.8 h.", "r²SCAN relaxation, 3 runs (10 atoms): from 11 s (324 k-points, 6 steps) to 19 s (324 k-points, spin-polarised, 7 steps) on 16 vCPUs (AMD EPYC), summing to 42 s.", "r²SCAN single point, 12 runs (10 atoms): from 14 s (507 k-points, light settings) to 48 s (507 k-points, spin-polarised, light settings) on 4 vCPUs (AMD EPYC), summing to 5.4 min.", "r²SCAN single point, 2 runs (20 atoms, spin-polarised, light settings): 16 s (196 k-points) and 25 s (200 k-points) on 16 vCPUs (AMD EPYC).", "r²SCAN single point, with its SCF unconverged, 39 runs (10 atoms, 507 k-points, spin-polarised, light settings): 3.1 to 8.2 min each on 4 vCPUs (AMD EPYC), summing to 3.7 h.", "r²SCAN single point with band energies (10 atoms, 676 k-points, bands at 169 k-points, spin-polarised): 22 s on 16 vCPUs (AMD EPYC).", "Together these used 47 vCPU-hours."]}}